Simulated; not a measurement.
{"formula": "Sr2SmSbO6", "space_group": "P2_1/c", "property": "band gap under pressure", "method": {"name": "r²SCAN, from cells of slightly less and more volume with the shape and atoms relaxed, at 0 K", "program": "our DFT code", "known_error": "In our tests of r²SCAN on nine mostly stiff crystals without moments, the gap's dE/d ln V was on average 1.0 eV from the measured one and its dE/dP 7 meV per GPa, though a soft crystal's error per GPa can be many times that; none of those tests used our PAW files with 4f in the core."}, "notes": ["With 4f held in the core, the band edges are those of the other electrons, and the real crystal may have a 4f level between them.", "The slopes leave out spin–orbit coupling, which can change them.", "The remaining notes are on the crystal's structure and ground state.", "Sm is calculated as trivalent, with its 4f electrons held in the core, so their moment and levels are left out. Its PAW file is pslibrary's, regenerated with an added f projector that was set by agreement with VASP.", "Sm's empty 4f level may really lie below the conduction band, and narrow the gap.", "The gap in r²SCAN is usually too narrow, unless a real 4f level lies inside it.", "The ground state's values with spin–orbit coupling are our DFT code's without it, plus the changes that VASP finds in r²SCAN, since our DFT code can't add it with our PAW files that hold 4f electrons in the core."], "caution": "The crystal's structure or ground state is in some doubt; see the notes after the results.", "values": {"gap_slope_with_pressure_meV_per_GPa": 59.3, "gap_slope_with_log_volume_eV": -8.34, "least_direct_gap_slope_with_log_volume_eV": -8.97, "hydrostatic_bulk_modulus_GPa": 141}, "structure": {"cell": {"a": 5.859, "b": 5.948, "c": 10.159, "beta": 124.89}, "sites": [["Sr", "4e", 0.2602, 0.0388, 0.7503], ["Sm", "2a", 0, 0, 0], ["Sb", "2d", 0.5, 0, 0.5], ["O", "4e", 0.1845, 0.0268, 0.2691], ["O", "4e", 0.2714, 0.6933, 0.0429], ["O", "4e", 0.3582, 0.2276, 0.0473]], "relaxed_in": "r²SCAN", "starting_structure": "a calculated one from the Materials Project"}, "ground_state": {"method": "r²SCAN", "program": "our DFT code", "energy_above_hull_meV_per_atom": 0, "band_gap_eV": 4.64, "band_gap_with_spin_orbit_eV": 4.63, "magnetic_order_without_4f_moments": "none"}, "notes_on_the_results": {"notes": ["With 2% less and more volume (steps of 0.02 in ln V), and the shape and atoms relaxed, the pressure changes by +2.94 and −2.69 GPa, which is a bulk modulus of 141 GPa. Each 1% of volume changes a by 0.32%, b by 0.33% and c by 0.33%, and the angles too.", "The r²SCAN gap changes by +161 meV when squeezed and by −173 meV when stretched, so dE/d ln V is −8.34 eV and dE/dP is 59.3 meV per GPa.", "The least direct gap changes by +173 meV when squeezed and by −185 meV when stretched, so its dE/d ln V is −8.97 eV and its dE/dP is 63.7 meV per GPa.", "The remaining notes are on the crystal's structure and ground state.", "Learned potentials relaxed some other structures of this formula and put them higher, and DFT didn't calculate them, so one may still be lower."]}, "run_times": {"this_property": ["Our DFT code, r²SCAN relaxation in a fixed cell, 7 runs (20 atoms, 140 k-points): from 12 s (1 step) to 26 s (4 steps) on 16 vCPUs (AMD EPYC), summing to 2.2 min.", "Our DFT code, r²SCAN single point with band energies, 3 runs (20 atoms, 36 k-points, bands at 59 k-points): 9 to 12 s each on 16 vCPUs (AMD EPYC), summing to 31 s.", "Together these used 43 vCPU-minutes."]}}